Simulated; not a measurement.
{"formula": "Ni3Cu", "space_group": "Pm-3m", "property": "surface energy and work function", "of": {"face": "(1 1 0)", "terminations": ["2 Ni, with NiCu at 1.24 Å beneath it as cut", "NiCu, with 2 Ni at 1.24 Å beneath it as cut"]}, "method": {"name": "r²SCAN on a slab", "program": "dft", "known_error": "In our r²SCAN tests on four faces of Fe and Ni, work functions were 0.25 to 1.0 eV too low, and Fe's mean surface energy matched measurement; other magnets' are untested."}, "notes": ["The slab was started in the crystal's magnetic order, and no other was tried at the face.", "The surface stress is rough: in our test on one face of a metal, it went from 0.8 to 1.9 N/m with the mesh and the thickness.", "The moments are sizes, for each element's outermost atoms, however deep those lie. Each is within a sphere whose radius is about 0.4 of its atom's shortest bond, so a change in that bond at the face changes the value by that alone.", "The cut breaks 34.7 Ni–Cu (2.47 Å) and 34.7 Ni–Ni (2.47 Å) bonds per nm², for the two new faces together.", "The slab's two sides differ, so its energy and stress are their means, and any pair of numbers is in the order of the terminations.", "The slab is bare and stoichiometric. A learned potential (PET-OMat) chose its cut and starting positions, from which r²SCAN relaxed it, with its middle held. A reconstruction may have been missed, and no other thickness was tried.", "The remaining notes are on the crystal's structure and ground state.", "r²SCAN can give a metal moments that are too large, or that the real one lacks, and can choose the wrong order."], "caution": "The crystal's structure or ground state is in some doubt; see the notes after the results.", "structure": {"cell": {"a": 3.497}, "sites": [["Ni", "3c", 0, 0.5, 0.5], ["Cu", "1a", 0, 0, 0]], "relaxed_in": "r²SCAN", "starting_structure": "an ordered model of a disordered alloy, made by putting other elements into a structure from the Materials Project or the Crystallography Open Database and relaxing it with the learned potential PET-OMat", "slab": {"atoms": 20, "thickness_A": 12.4, "surface_cell": {"a": 3.5, "b": 4.95, "gamma": 90.0}}}, "values": {"mean_surface_energy_J_per_m2": 2.34, "work_function_eV": [4.25, 4.56], "mean_tensile_surface_stress_averaged_over_directions_N_per_m": 1.7, "outer_atoms_move_out_from_slab_middle_A": [{"Ni": -0.1}, {"Ni": -0.09, "Cu": -0.02}], "moment_within_spheres_of_topmost_atoms_μB": [{"Ni": 0.85}, {"Ni": 0.89}], "their_moment_within_spheres_in_the_crystal_μB": [{"Ni": 0.62}, {"Ni": 0.62}]}, "ground_state": {"method": "r²SCAN", "program": "dft", "energy_above_hull_meV_per_atom": 54, "magnetic_order": "ferromagnetic"}, "notes_on_the_results": {"notes": ["Another cut of this face gives 2.33 J/m².", "The remaining notes are on the crystal's structure and ground state.", "Another structure of this formula, one from Alexandria in space group R-3m, lies 28 meV per atom below the crystal."]}, "run_times": {"this_property": ["The learned potential PET-OMat, first guess at the structure, which DFT may not use (4 atoms): 9 s on 4 vCPUs (AMD EPYC).", "The learned potential PET-OMat, screening and relaxations of candidate slabs, 3 runs (at most 96 atoms): from 22 s (1 face) to 70 s (8 faces) on 16 vCPUs (AMD EPYC), summing to 2.0 min.", "r²SCAN relaxation in a fixed cell, 4 runs (spin-polarised, cell with vacuum): from 19 s (12 atoms, 121 k-points, 4 steps) to 3.2 min (40 atoms, 48 k-points, 5 steps) on 16 vCPUs (AMD EPYC), summing to 5.0 min.", "r²SCAN single point, 5 runs (spin-polarised): from 25 s (24 atoms, 121 k-points, cell with vacuum) to 2.1 min (40 atoms, 88 k-points, cell with vacuum) on 16 vCPUs (AMD EPYC), summing to 5.3 min.", "r²SCAN single point, 3 runs (4 atoms, spin-polarised): from 17 s (3,993 k-points) to 49 s (4,752 k-points) on 4 vCPUs (AMD EPYC), summing to 85 s.", "Together these used 3.4 vCPU-hours.", "These runs were for 4 cuts of its faces together."]}}